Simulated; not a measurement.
{"formula": "HfTa2Fe3", "space_group": "P4/mmm", "property": "Bader charges", "method": {"name": "r²SCAN, with Bader's analysis of the density", "program": "our DFT code", "known_error": "In our tests on over 100 crystals, our DFT code's and VASP's mean charges of an element differed by 0.01 e in the median, and by about 0.3 e at most, in perchlorates, where our DFT code's match a calculation with all the electrons."}, "notes": ["Sites are numbered by element in the order of the structure's list, and are given only where an element's atoms differ by 0.05 e or more.", "A Bader charge is not an oxidation state: in a salt it's usually smaller, and in an alloy it also counts how the atoms share the space.", "Our own script averages the atoms' charges, and gives any maximum of the density on a bond between two like atoms of a non-metal or metalloid to those atoms.", "Electrons between the atoms, as in an electride, count as an atom's unless the density has a maximum there.", "The values leave out spin–orbit coupling.", "The remaining notes are on the crystal's structure and ground state.", "r²SCAN puts the magnetic metals Cr, Fe and Co too low in energy beside many of their compounds, so one that has been made can seem unstable, most of all where that element is among its competing phases.", "r²SCAN can give a metal moments that are too large, or that the real one lacks, and can choose the wrong order."], "caution": "The crystal's structure or ground state is in some doubt; see the notes after the results.", "structure": {"cell": {"a": 3.079, "c": 9.362}, "sites": [["Hf", "1a", 0, 0, 0], ["Ta", "2g", 0, 0, 0.3365], ["Fe", "1d", 0.5, 0.5, 0.5], ["Fe", "2h", 0.5, 0.5, 0.1852]], "relaxed_in": "r²SCAN", "starting_structure": "a calculated one from the Alexandria database"}, "values": {"mean_charges_e": {"Hf": 1.25, "Ta": 0.82, "Fe": -0.96}, "charges_of_unlike_sites_e": {"Fe1": -0.82, "Fe2": -1.03}, "mean_basin_volumes_Å3": {"Hf": 14.4, "Ta": 14.7, "Fe": 15.0}}, "ground_state": {"method": "r²SCAN", "program": "our DFT code", "energy_above_hull_meV_per_atom": 85, "magnetic_order": "ferrimagnetic", "kind_of_order_is_decided_in_this_method": false}, "notes_on_the_results": {"notes": ["The remaining notes are on the crystal's structure and ground state.", "The magnetic order is undecided, since the lowest states are too close to rank with confidence."]}, "run_times": {"this_property": ["Our DFT code, r²SCAN single point with Bader charges (6 atoms, 1,024 k-points, spin-polarised): 73 s on 4 vCPUs (AMD EPYC)."]}}